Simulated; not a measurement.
{"formula": "AsOF", "space_group": "P2_1/c", "property": "relaxed structure and formation energy", "method": {"name": "r²SCAN+rVV10", "program": "dft", "known_error": "On crystals of molecules or chains in our tests, it missed measured formation enthalpies by 0.07 eV per atom and volumes by 3% on average; but in 131 F-rich crystals, r²SCAN+rVV10, mostly without a U, made every volume smaller than the measured one, by 6% on average. Its competing phases and elements may have used any of our builds. Put on one zero, their energies agreed within 0.13 meV per atom in nine of ten, but about one magnetic run in fifty ended in another state."}, "notes": ["The hull is built from a list of measured and predicted phases of these elements, in the same method. Most of those were relaxed by a learned potential and then loosely by DFT, which in a few left the potential's cell as it was.", "The formation energy is relative to grey As, O₂ molecules and F₂ molecules.", "The gap in r²SCAN+rVV10 is typically 20 to 30% too narrow, by our tests."], "caution": "Some of these results are doubtful; see the notes after them.", "structure": {"cell": {"a": 4.921, "b": 4.515, "c": 9.194, "beta": 111.96}, "sites": [["As", "4e", 0.2406, 0.2188, 0.3123], ["O", "4e", 0.1313, 0.6572, 0.7767], ["F", "4e", 0.246, 0.2273, 0.5069]], "relaxed_in": "r²SCAN+rVV10", "before_relaxation": {"source": "a calculated one, made by putting other elements into a structure from the Materials Project or the Crystallography Open Database and relaxing it with the learned potential PET-OMat", "space_group": "P2_1/c", "cell": {"a": 7.7, "b": 4.595, "c": 9.798, "beta": 122.76}, "sites": [["As", "4e", 0.1703, 0.1667, 0.3006], ["O", "4e", 0.0935, 0.7117, 0.7761], ["F", "4e", 0.2635, 0.1914, 0.5128]]}}, "values": {"formation_energy_eV_per_atom": -1.751, "energy_above_hull_meV_per_atom": 0, "cohesive_energy_eV_per_atom": 4.02, "band_gap_eV": 4.5, "gap_is_direct": false, "least_direct_gap_eV": 4.53, "density_g_per_cm3": 3.85, "volume_Å3_per_atom": 15.79, "magnetic_order": "none", "dimensions_of_bonding": 1, "is_polar": false, "nearest_neighbours_Å": {"As–O": 1.77, "As–F": 1.78}, "neighbours": {"As": "2 O at 1.77 and 1.79 Å and 1 F at 1.78 Å [AsO₂F trigonal pyramid]", "O": "2 As at 1.77 and 1.79 Å (125° apart)", "F": "1 As at 1.78 Å"}, "lowest_mixture_of_other_formulas": [{"formula": "As2O3", "space_group": "P2_1/c", "share_of_atoms": 0.556, "formation_energy_eV_per_atom": -1.299, "structure_is_from": "the Materials Project"}, {"formula": "AsF3", "space_group": "Pna2_1", "share_of_atoms": 0.444, "formation_energy_eV_per_atom": -2.296, "structure_is_from": "the Materials Project"}], "energy_above_that_mixture_meV_per_atom": -9}, "notes_on_the_results": {"notes": ["DFT reaches this structure both by itself and after a learned potential has taken the relaxation's first steps. No distortion of lower symmetry was looked for, except any that an order of spins or orbitals brings, so the crystal may be unstable against one.", "The crystal's relaxation moved far from the starting structure.", "Through its 2 O and 1 F, As shares corners with 2 As (As–O–As 125°).", "The strongest bonds, judged by their lengths, form chains, and the shortest contact between those is As–F at 2.83 Å.", "Another structure of this formula, one from Alexandria in space group Cc, lies 4 meV per atom above the crystal, which counts as a tie, and has nearly the same volume.", "No moments survive from a start with parallel spins.", "The band gap is indirect, from a point near k = (0.37, 0, 0.07) to a point near k = (0.25, 0, 0.13). At their nearest, the two edges' k-points lie 0.16 Å⁻¹ apart. The least direct gap lies at a point near k = (0.3, 0, 0.12). Here k is in the reciprocal axes of the conventional cell."]}, "run_times": {"relaxation_and_ground_state": ["r²SCAN+rVV10 single point, 2 runs (12 atoms, spin-polarised): 8 s (32 k-points) and 10 s (48 k-points) on 16 vCPUs (Intel Xeon).", "r²SCAN+rVV10 relaxation, 3 runs (12 atoms): from 5 s (192 k-points, 2 steps) to 21 s (24 k-points, 12 steps) on 16 vCPUs (AMD EPYC), summing to 40 s.", "r²SCAN+rVV10 relaxation (12 atoms, 36 k-points, 7 steps): 16 s on 4 vCPUs (Intel Xeon Platinum 8488C).", "r²SCAN+rVV10 single point with band energies, 2 runs (12 atoms, 60 k-points): 6 s (bands at 121 k-points) and 7 s (bands at 26 k-points) on 16 vCPUs (AMD EPYC).", "r²SCAN+rVV10 single point with band energies (12 atoms, 60 k-points, bands at 37 k-points): 32 s on 4 vCPUs (AMD EPYC 7R43).", "Together these used 22 vCPU-minutes."]}}